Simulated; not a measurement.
{"property": "hyperfine couplings of a paramagnetic defect, as ESR and ENDOR would see them", "host": "germanium", "formula": "Ge", "defect": "an interstitial vanadium (V, which isn't a vacancy)", "symbol": "V_i", "charge": 1, "spin_S": "2", "method": "Every coupling is calculated by DFT, and not measured, in the plane-wave PAW program VASP 6.6.1 (a patched build), with the tensors as in Szász, Hornos, Marsman and Gali (Phys. Rev. B 88, 075202). Each is under its method's name: the screened hybrid HSE06; DD-PBE0, an unscreened hybrid with a share of 1/ε∞ = 0.065 of exact exchange (with ε∞ from HSE06 in our DFT code); the meta-GGA r²SCAN; or the GGA PBEsol. With less exact exchange a trapped carrier tends to spread further. The cell has 216 sites, on the measured lattice (at 298 K, doi:10.1107/S0021889875010965), with one mean-value k-point, a cutoff of 400 eV and the PAW files Ge_GW and V_pv. The starting structure and the spin came from an earlier search over sites, shapes and spins, in r²SCAN and HSE06 in our DFT code. HSE06 relaxed it at that spin, aiming at forces under 0.05 eV/Å. Each method was then made self-consistent at that one structure and spin, from HSE06's orbitals. To show the one k-point's error, which is probably smaller in the hybrids, PBEsol was also run on a 2×2×2 Monkhorst–Pack mesh. The contact term includes VASP's perturbative term for the core's polarisation at V, which VASP finds with a GGA's potential in every method. It leaves out the frozen core's polarisation at Ge. No quadrupole coupling is given for Ge, as the field gradient there depends too much on the PAW file or on spin–orbit coupling. No zero-field splitting is given, since this method can't give one for spins on heavier atoms or on separate anions. The calculation is scalar-relativistic, with no spin–orbit coupling, and so has no g shift and no orbital term. It has no vibrations either. Nuclear spins, moments and abundances are from EasySpin's table, after Stone (IAEA INDC(NDS)-0658 and 0650). For V the quadrupole moment is from Stone's later table (INDC(NDS)-0833).", "lab_check": "For transition-metal guests' own nuclei, the method missed its check against 28 measured couplings: HSE06's median error in a coupling's size was 39%, with 8 within 30%. DD-PBE0's was 39%, r²SCAN's 51% and PBEsol's 48%. Even the 16 d³ and d⁵ ions of V to Fe, which have little orbital moment, were all too small in size in HSE06, by 30 to 57%. The 5 d⁷ and d⁸ ions of Co, Ni and Cu, whose orbital term is left out, were all too large, by 15 to 216%. For nuclei other than transition-metal guests' own, the method passed its check against 73 measured couplings of 45 centres: HSE06's median error in a coupling's size was 7%, with 65 within 30%. DD-PBE0's was 7%, r²SCAN's 10% and PBEsol's 19%. HSE06's median error in 16 measured quadrupole couplings' sizes was 8%, and 58 of 71 centres had the point group of their source's model. Signs weren't checked, and many of the measured values were read from abstracts or from others' tables. Another 8 measured centres have no finished calculation.", "known_error": "In tests in HSE06 on a few centres, the largest coupling of the atom with the most spin changed by up to 7% in a cell twice as large (5 centres, in SiC, AlN, Si₃N₄ and HfO₂), by up to 3% with a higher cutoff and finer grids (9 centres), and by under 1% when relaxed further (10). In the first two of those tests, weaker couplings changed by up to 11% and 6%. All of those were at the Γ point. For five more centres in smaller cells of InGaZnO₄, In₂O₃ and ZnO, three of them at a mean-value point, the higher cutoff and finer grids changed none by over 4%. In narrower gaps the spin reaches further, and the errors are larger: for Se⁺ in Si, in PBEsol, 512 sites on a mesh changed the nearest Si's coupling by about 20%, and a weaker one by over a factor of two. Each PAW file was tested on a few small radicals or free ions, against all-electron X2C in PySCF in the same functional, with the coupling's operator by our own code. Each isotope below has VASP's error in a for the worst test with s-like spin, and for the worst with pure p or d spin, whose a comes from polarisation alone, where there was such a test. Those errors are percentages of the all-electron HSE06 value, and a positive one lies on the side away from zero. With p or d spin, much of r²SCAN's and PBEsol's difference from HSE06 in a is this error in the core's treatment, so b and the atoms' spins compare the functionals more fairly. The field gradients weren't tested in that way. Quadrupole couplings of B, Zn, Ga, Ge and In may be somewhat off. Searching 47 defects again, with three times the random moves, found a state that was over 0.1 eV lower at 5 of their 154 stable charges (3%), all in oxides.", "definitions": "Couplings are for H = S·A·I, with the state's whole spin S, and include the sign of the isotope's magnetic moment. The isotropic part a is the contact term. The axial part b is half of the dipolar principal value of largest size, so an axial tensor has a + 2b along its axis and a − b across it. At g = 2, 28.0 MHz splits a line by 1 mT. Vzz is the electric field gradient's principal value of largest size, and η is |Vxx − Vyy|/|Vzz|. In the methods other than HSE06, b and Vzz are from the principal values whose axes lie nearest to HSE06's. An atom's spin is the net spin, in electrons, of all the space that is nearer to it than to any other atom, so a vacancy's is shared among its neighbours. The parts by angular momentum are those within its PAW sphere, which misses much of a diffuse orbital and can take in some of a neighbour's. Places are in Å from the defect's middle. They and the axes are in the Cartesian frame of the primitive cell below. A small v is a vacancy.", "notes": ["In PBEsol and PBEsol on the mesh a level is partly filled, or a filled one lies above an empty one, so there the state isn't a gapped ground state at this spin.", "Spin lies in the d shell of V. Except in high-spin d⁵ and octahedral d³, the missing orbital term can change its couplings by up to a factor of three, or even their sign."], "structure_in_HSE06": {"in_words": "One V lies between the sites, with 10 Ge at 2.57 to 2.87 Å.", "atoms_as_element_x_y_z_spin": ["V 0.00 0.00 0.00 3.09", "Ge 1.49 1.47 -1.49 0.05", "Ge -1.49 -1.48 -1.48 0.05", "Ge 1.48 -1.48 1.50 0.05", "Ge -1.49 1.47 1.51 0.05", "Ge 0.00 2.84 0.01 0.06", "Ge 0.00 0.00 -2.85 0.07", "Ge 2.85 0.00 0.01 0.07", "Ge 0.00 -2.86 0.01 0.06", "Ge -2.86 -0.01 0.01 0.07", "Ge 0.00 -0.01 2.87 0.07"]}, "spin_on_all_atoms_by_element": {"HSE06": {"Ge": 0.91, "V": 3.09}, "DD-PBE0": {"Ge": 1.14, "V": 2.86}, "r²SCAN": {"Ge": 1.05, "V": 2.95}, "PBEsol": {"Ge": 1.56, "V": 2.44}, "PBEsol on the mesh": {"Ge": 1.55, "V": 2.45}}, "isotopes": {"⁵¹V": {"I": "7/2", "γ/2π_MHz/T": 11.213, "Q_barn": -0.052, "natural_abundance_percent": 99.75, "tests_on_radicals": {"with pure d spin": {"all_electron_a_in_HSE06_MHz": -278, "VASP's_error_percent": {"HSE06": 1, "PBEsol": 5}}}}, "⁷³Ge": {"I": "9/2", "γ/2π_MHz/T": -1.49, "Q_barn": -0.19, "natural_abundance_percent": 7.73, "tests_on_radicals": {"with s-like spin": {"all_electron_a_in_HSE06_MHz": -209, "VASP's_error_percent": {"HSE06": 1, "r²SCAN": -2, "PBEsol": 1}}, "with pure p spin": {"all_electron_a_in_HSE06_MHz": -60.2, "VASP's_error_percent": {"HSE06": -3, "r²SCAN": -14, "PBEsol": 0}}, "VASP's_error_in_b_in_HSE06_percent": 1}}}, "about_the_shells": "No symmetry was imposed on the runs. The approximate point group has those of the crystal's operations that keep the nearby atoms within 0.07 Å (0.2 Å in a flexible network, if its bonds match), and the main spins and their couplings within 15%, in HSE06 or on a mesh if one was run. Spins and tensors are averaged over it, since the supercell and its k-point often have less symmetry than the defect. Where they split like nuclei by more than that, the group found is too low. A shell is the nuclei of one element that lie about as far from the defect's middle and whose principal values match within about 5% of the largest, by symmetry or by chance. Its values are their mean, and its place, neighbours and axis are those of one of them. Only the defect's own atoms, those with the most spin and the most strongly coupled are given, and none that lies nearly as close to the defect's image in the next cell. The values are for one frozen structure, whose spin can be gathered on fewer atoms than ESR finds. A real centre that hops or tunnels between like distortions shows their average, and one on another of the host's sites may differ. Here the group is HSE06's alone, as PBEsol has another electronic state on the mesh, or the same one turned.", "approximate_point_group": "D2d", "shells": [{"nucleus": "⁵¹V", "count": 1, "role": "the defect's own and the one with the most spin in HSE06", "place_Å": "0.00 0.00 0.00", "neighbours": "10 Ge at 2.57 to 2.87 Å", "spin_on_each_atom": {"HSE06": 3.092, "DD-PBE0": 2.856, "r²SCAN": 2.953, "PBEsol": 2.442, "PBEsol on the mesh": 2.452}, "spin_in_its_sphere_in_HSE06": {"s": 0.024, "p": 0.025, "d": 2.768}, "isotropic_a_MHz": {"HSE06": -69.6, "DD-PBE0": -56.0, "PBEsol": -41.9, "PBEsol on the mesh": -42.3}, "core's_part_of_a_in_HSE06_MHz": -182, "axial_b_MHz": {"HSE06": -16.2, "DD-PBE0": -13.6, "r²SCAN": -13.7}, "principal_values_in_HSE06_MHz": [-102, -53.4, -53.4], "axis_of_b_in_HSE06": "0.00 1.00 0.00", "quadrupole_coupling_eQVzz/h_MHz": {"HSE06": -7.88, "DD-PBE0": -6.26, "r²SCAN": -6.57, "PBEsol": -0.79, "PBEsol on the mesh": -0.58}, "η_in_HSE06": 0.0}, {"nucleus": "⁷³Ge", "count": 4, "place_Å": "-1.49 1.47 1.51", "from_the_nearest_atom_with_the_most_spin_Å": 2.58, "neighbours": "4 Ge at 2.43 to 2.52 Å and 1 V at 2.58 Å", "spin_on_each_atom": {"HSE06": 0.054, "DD-PBE0": 0.065, "r²SCAN": 0.056, "PBEsol": 0.048, "PBEsol on the mesh": 0.049}, "spin_in_its_sphere_in_HSE06": {"s": -0.005, "d": 0.013}, "isotropic_a_MHz": {"HSE06": 4.55, "DD-PBE0": 3.46, "r²SCAN": 3.7, "PBEsol": 0.45, "PBEsol on the mesh": 0.45}, "axial_b_MHz": {"HSE06": -0.45, "DD-PBE0": -0.49, "r²SCAN": -0.52, "PBEsol": -0.13, "PBEsol on the mesh": -0.12}, "principal_values_in_HSE06_MHz": [5.09, 4.92, 3.65], "axis_of_b_in_HSE06": "0.71 0.00 0.71"}, {"nucleus": "⁷³Ge", "count": 4, "place_Å": "-2.89 2.88 2.90", "from_the_nearest_atom_with_the_most_spin_Å": 5.01, "neighbours": "4 Ge at 2.43 to 2.45 Å", "spin_on_each_atom": {"HSE06": 0.005, "DD-PBE0": 0.01, "r²SCAN": 0.007, "PBEsol": 0.018, "PBEsol on the mesh": 0.018}, "spin_in_its_sphere_in_HSE06": {"s": 0.004, "p": -0.003, "d": 0.001}, "isotropic_a_MHz": {"HSE06": -3.67, "DD-PBE0": -4.05, "r²SCAN": -4.25, "PBEsol": -5.66, "PBEsol on the mesh": -5.59}, "axial_b_MHz": {"HSE06": -0.01, "DD-PBE0": -0.04, "r²SCAN": -0.02, "PBEsol": 0.08, "PBEsol on the mesh": 0.08}, "principal_values_in_HSE06_MHz": [-3.69, -3.67, -3.67]}, {"nucleus": "⁷³Ge", "count": 8, "place_Å": "-4.25 -1.43 1.43", "from_the_nearest_atom_with_the_most_spin_Å": 4.71, "neighbours": "4 Ge at 2.45 Å", "spin_on_each_atom": {"HSE06": 0.006, "DD-PBE0": 0.008, "r²SCAN": 0.006, "PBEsol": 0.005, "PBEsol on the mesh": 0.005}, "spin_in_its_sphere_in_HSE06": {"s": 0.002, "d": 0.001}, "isotropic_a_MHz": {"HSE06": -2.18, "DD-PBE0": -2.95, "r²SCAN": -2.98, "PBEsol": -2.72, "PBEsol on the mesh": -2.62}, "axial_b_MHz": {"HSE06": -0.03, "DD-PBE0": -0.02, "r²SCAN": -0.02, "PBEsol": 0.04, "PBEsol on the mesh": 0.04}, "principal_values_in_HSE06_MHz": [-2.24, -2.18, -2.12]}, {"nucleus": "⁷³Ge", "count": 4, "place_Å": "0.00 0.00 -2.85", "from_the_nearest_atom_with_the_most_spin_Å": 2.85, "neighbours": "4 Ge at 2.45 to 2.51 Å and 1 V at 2.85 Å", "spin_on_each_atom": {"HSE06": 0.065, "DD-PBE0": 0.073, "r²SCAN": 0.07, "PBEsol": 0.068, "PBEsol on the mesh": 0.068}, "spin_in_its_sphere_in_HSE06": {"p": 0.015, "d": 0.005}, "isotropic_a_MHz": {"HSE06": -0.1, "DD-PBE0": 0.17, "r²SCAN": -0.32, "PBEsol": -1.83}, "axial_b_MHz": {"HSE06": -0.92, "DD-PBE0": -0.94, "r²SCAN": -1.02, "PBEsol": -0.92, "PBEsol on the mesh": -0.92}, "principal_values_in_HSE06_MHz": [-1.94, 1.14, 0.48], "axis_of_b_in_HSE06": "0.69 0.72 0.00"}, {"nucleus": "⁷³Ge", "count": 2, "place_Å": "0.00 2.84 0.01", "from_the_nearest_atom_with_the_most_spin_Å": 2.84, "neighbours": "4 Ge at 2.45 to 2.52 Å and 1 V at 2.84 Å", "spin_on_each_atom": {"HSE06": 0.063, "DD-PBE0": 0.067, "r²SCAN": 0.067, "PBEsol": 0.069, "PBEsol on the mesh": 0.069}, "spin_in_its_sphere_in_HSE06": {"p": 0.022, "d": 0.001}, "isotropic_a_MHz": {"HSE06": 0.77, "DD-PBE0": 0.7, "r²SCAN": -0.17, "PBEsol": -1.7, "PBEsol on the mesh": -1.65}, "axial_b_MHz": {"HSE06": -0.79, "DD-PBE0": -0.87, "r²SCAN": -0.92, "PBEsol": -0.93, "PBEsol on the mesh": -0.93}, "principal_values_in_HSE06_MHz": [1.67, 1.44, -0.81], "axis_of_b_in_HSE06": "0.71 0.00 -0.71"}, {"nucleus": "⁷³Ge", "count": 8, "place_Å": "-1.40 4.25 4.27", "from_the_nearest_atom_with_the_most_spin_Å": 6.19, "neighbours": "4 Ge at 2.44 to 2.45 Å", "spin_on_each_atom": {"HSE06": 0.004, "DD-PBE0": 0.006, "r²SCAN": 0.005, "PBEsol": 0.008, "PBEsol on the mesh": 0.008}, "spin_in_its_sphere_in_HSE06": {"s": 0.001, "p": 0.001}, "isotropic_a_MHz": {"HSE06": -1.02, "DD-PBE0": -1.39, "r²SCAN": -1.36, "PBEsol": -2.44, "PBEsol on the mesh": -2.43}, "axial_b_MHz": {"HSE06": -0.04, "DD-PBE0": -0.04, "r²SCAN": -0.05, "PBEsol": -0.04, "PBEsol on the mesh": -0.03}, "principal_values_in_HSE06_MHz": [-1.09, -0.98, -0.98]}, {"nucleus": "⁷³Ge", "count": 8, "place_Å": "5.66 -0.01 -2.82", "from_the_nearest_atom_with_the_most_spin_Å": 6.33, "neighbours": "4 Ge at 2.45 Å", "spin_on_each_atom": {"HSE06": 0.005, "DD-PBE0": 0.006, "r²SCAN": 0.006, "PBEsol": 0.006, "PBEsol on the mesh": 0.006}, "spin_in_its_sphere_in_HSE06": {"s": 0.001, "p": 0.002}, "isotropic_a_MHz": {"HSE06": -0.72, "DD-PBE0": -1.02, "r²SCAN": -1.04, "PBEsol": -1.76, "PBEsol on the mesh": -1.73}, "axial_b_MHz": {"HSE06": -0.06, "DD-PBE0": -0.07, "r²SCAN": -0.07, "PBEsol": -0.04, "PBEsol on the mesh": -0.04}, "principal_values_in_HSE06_MHz": [-0.84, -0.68, -0.66], "axis_of_b_in_HSE06": "0.62 0.62 -0.49"}], "agreement_between_methods": {"about": "Each is against HSE06. The overlap is 1 − Σ|s − s′|/Σ(|s| + |s′|) over all atoms, and is 1 where their spins are the same. The counts and the mean are over the shells above that have a principal value of 5 MHz or more in HSE06, and the mean is of the changes' sizes, in the principal value whose axis lies nearest to that of HSE06's largest.", "DD-PBE0": {"overlap_of_the_atoms'_spins": 0.94, "shells_with_the_same_sign_of_a": "2 of 2", "same_strongest_shell": true, "mean_change_in_the_largest_principal_value_percent": 20}, "r²SCAN": {"overlap_of_the_atoms'_spins": 0.96, "shells_with_the_same_sign_of_a": "2 of 2", "same_strongest_shell": true, "mean_change_in_the_largest_principal_value_percent": 34}, "PBEsol": {"overlap_of_the_atoms'_spins": 0.83, "shells_with_the_same_sign_of_a": "2 of 2", "same_strongest_shell": true, "mean_change_in_the_largest_principal_value_percent": 73}}, "host_crystal": {"space_group": "Fd-3m", "primitive_cell_Å": ["0.0000 2.8289 -2.8289", "-2.8285 -2.8288 0.0000", "0.0000 2.8289 2.8289"], "supercell_matrix": [[3, 6, 3], [3, 0, 3], [3, 0, -3]], "nearest_image_Å": 17}, "run_times": ["a rough start in PBEsol or PBEsol+U, an HSE06 relaxation, and the couplings in HSE06 and then in the three other methods, and in PBEsol on a mesh, in VASP (217 atoms): 37,633 s on 32 vCPUs (Intel Xeon)."]}